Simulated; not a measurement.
{"formula": "BaCrO4", "space_group": "Pnma", "property": "relaxed structure and ground state", "method": {"name": "LAK", "program": "VASP 6.6.1", "in_general": "The crystal is relaxed with density functional theory in VASP, a plane-wave PAW code, using LAK, a meta-GGA functional, with spin. DFT starts from a learned potential's guess (PET-MAD or PET-OMat) where that lies near the starting structure, and from the starting structure too where the guess goes far. A few collinear magnetic orders are tried wherever a moment survives, and the relaxation keeps the starting symmetry unless such an order lowers it. All this is at 0 K, for perfectly ordered crystals, without zero-point energy, spin–orbit coupling, a Hubbard U or long-range dispersion forces. VASP gives the energies, forces and stresses, and our own optimiser moves the atoms and the cell, with the stress corrected for the finite cutoff."}, "structure": {"cell": {"a": 9.156, "b": 5.564, "c": 7.382}, "sites": [["Ba", "4c", 0.1836, 0.25, 0.1563], ["Cr", "4c", 0.0586, 0.25, 0.6939], ["O", "4c", 0.1834, 0.25, 0.5344], ["O", "4c", 0.3919, 0.25, 0.8864], ["O", "8d", 0.0815, 0.0094, 0.8221]], "relaxed_in": "LAK", "starting_structure": "a calculated one from the Materials Project", "before_relaxation": {"space_group": "Pnma", "cell": {"a": 9.153, "b": 5.537, "c": 7.364}, "sites": [["Ba", "4c", 0.1839, 0.25, 0.1549], ["Cr", "4c", 0.0573, 0.25, 0.6943], ["O", "4c", 0.1804, 0.25, 0.5324], ["O", "4c", 0.3895, 0.25, 0.8832], ["O", "8d", 0.0817, 0.0083, 0.8226]]}}, "values": {"volume_Å3_per_atom": 15.67, "density_g_per_cm3": 4.47, "formation_energy_eV_per_atom": -2.598, "band_gap_eV": 3.3, "least_direct_gap_eV": 3.32, "magnetic_order": "none"}, "notes_on_the_results": {"notes": ["Relaxed BaCrO₄: space group Pnma, 24 atoms in the primitive cell, 15.67 Å³ per atom, 4.47 g/cm³", "Neighbours: Ba has 12 O at 2.76 to 3.33 Å. Cr has 4 O (2 at 1.64 and 2 at 1.65 Å) [CrO₄ tetrahedron]. O1 has 1 Cr at 1.64 Å and 3 Ba (1 at 2.79 and 2 at 3.17 Å). O2 has 1 Cr at 1.64 Å and 3 Ba (1 at 2.76 and 2 at 3.33 Å). O3 has 1 Cr at 1.65 Å and 3 Ba (1 at 2.83, 1 at 2.86 and 1 at 2.96 Å). The shortest Ba–Cr distance is 3.60 Å.", "Formation energy: −2.598 eV per atom, from bcc Ba (space group Im-3m), antiferromagnetic bcc Cr (space group Im-3m) and O₂ molecules.", "Magnetism: no moments survive from a start with parallel spins.", "Band gap (LAK): 3.30 eV, indirect, from the zone-boundary point k = (0.5, 0, 0.5) to Γ. The least direct gap is 3.32 eV, at Γ. Here k is in the reciprocal axes of the conventional cell."]}, "run_times": {"this_calculation": ["VASP, LAK single point, 2 runs (24 atoms): 13 min (48 k-points) and 14 min (18 k-points, spin-polarised, light settings) on 4 vCPUs (Intel Xeon).", "The learned potential PET-OMat, finite-difference Hessian to precondition DFT's relaxation (24 atoms): 11 s on 4 vCPUs (AMD EPYC).", "VASP, LAK relaxation (24 atoms, 18 k-points, 5 steps): 11 min on 16 vCPUs (AMD EPYC).", "VASP, LAK single point with band energies (24 atoms, 24 k-points, bands at 101 k-points): 19 min on 16 vCPUs (AMD EPYC).", "Together these used 9.7 vCPU-hours."]}}